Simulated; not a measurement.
{"formula": "Rb2(OH)Br", "space_group": "P2_1/m", "property": "point defect", "of": {"defect": "Rb vacancy", "site": ["Rb", "2e", 0.207, 0.25, 0.3831]}, "method": {"name": "r²SCAN+rVV10 supercell at one k-point, searched from several starting structures in PBEsol, corrected for its size, and set against HSE06's band edges", "program": "VASP 6.6.1, with our DFT code for the band edges and the permittivity, and pydefect 0.10.1 for the correction", "known_error": "This sort of defect wasn't checked systematically, but donors' levels deeper than 0.1 eV were 0.4 eV from measured ones on average, and anion vacancies' 0.6 eV, and localised holes were up to 0.8 eV too deep; formation energies were 0.5 eV off for Schottky and Frenkel pairs, nearly all in halides, and a like calculation of neutral oxygen vacancies was 0.8 eV off."}, "notes": ["The remaining notes are on the crystal's structure and ground state.", "The gap in r²SCAN+rVV10 is typically 20 to 30% too narrow, by our tests."], "caution": "Some of these results are doubtful; see the notes after them.", "structure": {"cell": {"a": 6.848, "b": 4.43, "c": 8.845, "beta": 108.38}, "sites": [["Rb", "2e", 0.207, 0.25, 0.3831], ["Rb", "2e", 0.2175, 0.25, 0.9643], ["O", "2e", 0.808, 0.25, 0.8291], ["H", "2e", 0.6595, 0.25, 0.7886], ["Br", "2e", 0.6764, 0.25, 0.3016]], "relaxed_in": "r²SCAN+rVV10", "starting_structure": "a calculated one from the Materials Project"}, "values": {"host_band_gap_eV": 5.05, "stable_charges": [0, -1], "further_charges_may_be_stable": true, "transition_levels": [{"charges": "0/-1", "above_valence_band_eV": 1.96, "below_conduction_band_eV": 3.09, "kind": "hole localised at the defect"}], "formation_energy_with_fermi_level_at_valence_band_top_eV": {"0": 1.67, "-1": 3.62}, "formation_energy_with_fermi_level_in_mid_gap_eV": 1.1, "growth_for_these_energies": {"favours_the_defect": "most", "chemical_potentials_from_elements_at_0_K_eV": {"Rb": -2.01}, "in_equilibrium_with": ["the phases into which the crystal would decompose, in its place", "O₂ gas at 1000 K and 1 bar", "solid RbOH from the Materials Project", "solid RbOH·H₂O from the Materials Project"]}, "opposite_growth": {"chemical_potentials_from_elements_at_0_K_eV": {"Rb": 0.0}, "in_equilibrium_with": ["the phases into which the crystal would decompose, in its place", "elemental Rb"], "adds_to_formation_energy_eV": 2.01}, "unpaired_electrons": {"0": 1, "-1": 0}, "capture_of_a_carrier": {"charge_before": 0, "captures": "electron", "zero_phonon_line_eV": 3.09, "relaxation_energy_eV": 1.12, "mean_phonon_energy_meV": 48, "huang_rhys_factor": 23.5, "classical_barrier_to_nonradiative_capture_eV": 0.87, "emission_peak_if_radiative_eV": 1.97, "emission_width_at_300_K_eV": 0.64}}, "ground_state": {"method": "r²SCAN+rVV10", "program": "our DFT code", "energy_above_hull_meV_per_atom": 9, "magnetic_order": "none"}, "notes_on_the_results": {"notes": ["Charges from +1 to −1 were calculated, in a supercell of 50 atoms whose images lie 10.3 Å apart. There, at one mean-value k-point, away from Γ, VASP relaxed six defect structures with PBEsol, and then, with r²SCAN+rVV10, the best at each charge that the defect held. A relaxation stops, often at its first step in the second functional, once it is predicted to gain under 4 meV more in the first or 8 meV in the second, and that gain is counted. One that runs out of steps may have up to 50 meV left. The size correction (after Kumagai and Oba) uses a static permittivity of 4.9 to 6.2 by axis. Of two sites it is on the one that is lowest at a charge of −1, by 0.11 eV in PBEsol. Its other charges were started only there, and on another site its levels may differ.", "Aligned by the mean electrostatic potential, HSE06's valence-band top lies 0.76 eV below r²SCAN+rVV10's, and its conduction-band bottom 0.30 eV above r²SCAN+rVV10's, whose gap is 3.99 eV with the supercell's settings. Unless it is said below, a deep level stays put while those edges move, so its depth changes by that edge's shift.", "At the level (0/−1) the hole is localised on a single O (one with 1 H and 4 Rb neighbours). Its energy is taken from the orbital that it empties, in the distorted cell with that orbital filled, since r²SCAN would spread it out, and moves with the valence-band top from r²SCAN to HSE06. It isn't known whether the defect can turn positive, since no starting structure put a second hole into the first one's distortion.", "At a charge of −1, its 2 nearest O (at first 2.88 Å away) move about 0.25 Å outwards, its 2 nearest H (at first 2.99 Å away) move about 0.1 Å inwards, and its 4 nearest Br (at first 3.45 to 3.51 Å away) move about 0.1 Å outwards. At a charge of 0 the defect has the localised hole. 89% of its orbital is on one O. The O's bond to H, of 0.97 Å, lengthens by 0.02 Å, and its 4 bonds to Rb, of 2.69 to 2.84 Å, lengthen by between 0.18 and 0.58 Å. The O moves 0.46 Å relative to those neighbours.", "These energies put the crystal 9 meV per atom above its competing phases of other formulas, which is within the functional's error, so it is taken as level with them, which narrows the chemical potentials' range or fixes them.", "At a charge of 0 the defect can capture an electron from the conduction-band bottom, which frees 3.09 eV. The atoms then move, by 4.8 amu^½ Å in mass-weighted distance, and give 1.12 eV to phonons, so the emission peaks at 1.97 eV. Of that relaxation, 0.38 eV is the correction for the cell's size, mostly for the ions' polarisation beyond it. The motion and its forces are only those within the cell. By the forces that set off that motion, the phonons' mean energy is 48 meV, and so the Huang–Rhys factor is 23. That makes the band 0.54 eV wide at half its height in the cold, and 0.64 eV at 300 K. The two states' parabolas cross 0.87 eV up, which is the classical barrier to capture without light. Any error in HSE06's gap passes into these energies. Stiff modes rule the phonons' mean energy, so the Huang–Rhys factor is a lower bound. In our tests in GaN, this method's emission peaks were 0.15 to 0.9 eV too low.", "By this method a hole also traps itself in the perfect crystal, by 0.91 eV, so no more than the rest of its depth binds it to the defect.", "Br₂, H₂ and O₂ are taken as no richer than at 1000 K and 1 bar, and all else is at 0 K. With the Fermi level less than 1.43 eV below the conduction-band bottom its energy is below zero, so it would form until it had pushed the Fermi level back.", "HSE06 often makes so wide a gap too narrow, by a few tenths of an eV or, in the widest, by over 2 eV, so levels may lie further from one edge or both than is given, and one just inside the true gap may be missed. The edges' error also passes into the formation energies of charged states, and of those with a shallow or localised carrier."]}, "run_times": {"this_property": ["Our DFT code, r²SCAN single point, 2 runs (10 atoms): 7 s (36 k-points) and 13 s (144 k-points) on 4 vCPUs (AMD EPYC).", "Our DFT code, r²SCAN single point with band energies (10 atoms, 36 k-points, bands at 96 k-points): 9 s on 16 vCPUs (AMD EPYC).", "Our DFT code, r²SCAN single point with band energies (10 atoms, 36 k-points, bands at 37 k-points): 7 s on 4 vCPUs (AMD EPYC).", "Our DFT code, HSE06 single point with band energies (10 atoms, 30 k-points, bands at 3 k-points): 73 s on 16 vCPUs (Intel Xeon).", "Our DFT code, r²SCAN single point with band energies (10 atoms, 80 k-points, bands at 4 k-points): 9 s on 4 vCPUs (Intel Xeon).", "Our DFT code, r²SCAN DFPT Γ-point phonons, permittivity and Born charges with their ground state (10 atoms, 36 k-points, further k-points of its own for the field's response): 23 s on 16 vCPUs (Intel Xeon).", "pydefect, finite-size charge corrections, 13 runs: 2 to 3 s each on 4 vCPUs, summing to 29 s.", "Its runs, timed or not, include those on the perfect crystal, and any on an element, but not those behind its hull of competing phases."]}}